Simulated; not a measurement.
{"formula": "AgC4N3", "space_group": "Ima2", "property": "electric field gradients and quadrupole couplings", "method": {"name": "r²SCAN+rVV10", "program": "dft", "known_error": "In our tests on 74 crystals, 83 quadrupole couplings of various elements lay typically 10% from the measured ones, and within 25% four times in five, though small ones can be far off."}, "notes": ["The gradients are for atoms at rest. Vzz is the tensor's principal value of largest size. A coupling is the size of eQVzz/h, for the isotope's tabulated quadrupole moment Q (Stone, IAEA, INDC(NDS)-0833, 2021). A site's number counts its element's sites in the structure's order.", "The remaining notes are on the crystal's structure and ground state.", "The gap in r²SCAN+rVV10 is typically 20 to 30% too narrow, by our tests."], "caution": "Some of these results are doubtful; see the notes after them.", "structure": {"cell": {"a": 7.871, "b": 9.46, "c": 6.376}, "sites": [["Ag", "4b", 0.25, 0.1395, 0], ["C", "4b", 0.25, 0.5525, 0.0733], ["C", "4b", 0.25, 0.6247, 0.8824], ["C", "8c", 0.0955, 0.6599, 0.7889], ["N", "4b", 0.25, 0.0054, 0.7336], ["N", "8c", 0.0355, 0.1893, 0.2169]], "relaxed_in": "r²SCAN+rVV10", "starting_structure": "a measured one from the Crystallography Open Database"}, "values": {"sites": {"Ag": {"Vzz_1e21_V_per_m2": 17.3, "asymmetry": 0.62}, "C1": {"Vzz_1e21_V_per_m2": -3.16, "asymmetry": 0.04}, "C2": {"Vzz_1e21_V_per_m2": -4.45, "asymmetry": 0.02}, "C3": {"Vzz_1e21_V_per_m2": -3.36, "asymmetry": 0.06}, "N1": {"Vzz_1e21_V_per_m2": 5.17, "asymmetry": 0.77, "Vzz_axis": "along a", "isotope": "14N", "quadrupole_coupling_size_MHz": 2.55, "highest_NQR_line_MHz": 2.41}, "N2": {"Vzz_1e21_V_per_m2": 5.47, "asymmetry": 0.91, "Vzz_axis": "at 89° to its shortest bond (to C)", "isotope": "14N", "quadrupole_coupling_size_MHz": 2.7, "highest_NQR_line_MHz": 2.64}}}, "ground_state": {"method": "r²SCAN+rVV10", "program": "dft", "energy_above_hull_meV_per_atom": 525, "magnetic_order": "none"}, "notes_on_the_results": {"notes": ["By Löwdin's projections, N1's p orbital along the axis of Vzz holds 1.11 electrons, and the two across it 1.37 each on average; N2's p orbital along the axis of Vzz holds 1.11 electrons, and the two across it 1.37 each on average. These counts move charge from anions to cations, so they compare only between sites with like neighbours, and to about 0.03 electron. In our tests such counts followed large changes of a gradient, but not always those of about 10%.", "Where the asymmetry is near 1, Vzz's sign and axis say little."]}, "run_times": {"this_property": ["r²SCAN+rVV10 single point with electric field gradients (16 atoms, 160 k-points): 27 s on 4 vCPUs (AMD EPYC).", "r²SCAN+rVV10 single point (16 atoms, 160 k-points): 41 s on 4 vCPUs (AMD EPYC).", "Together these used 4.5 vCPU-minutes."]}}